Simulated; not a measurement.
{"formula": "Sc3MoO6", "space_group": "R-3", "property": "electric field gradients and quadrupole couplings", "method": {"name": "r²SCAN+U (U = 2.7 eV on Mo)", "program": "our DFT code", "known_error": "In our tests on 74 crystals, none a known magnet or with a U, 83 quadrupole couplings lay typically 10% from the measured ones, but small ones can be far off, and in four salts with nearly degenerate d orbitals Fe's Mössbauer splittings were mostly 1.6 to 3 times too large."}, "notes": ["The gradients are for atoms at rest. Vzz is the tensor's principal value of largest size. A coupling is the size of eQVzz/h, for the isotope's tabulated quadrupole moment Q (Stone, IAEA, INDC(NDS)-0833, 2021). A site's number counts its element's sites in the structure's order.", "The gradients are those of the magnetic state, whose order, uneven filling of the orbitals or slight distortion can give a site a gradient or an asymmetry that the structure's symmetry forbids. Where it makes a site's atoms differ, the largest is given. An NQR line leaves out the hyperfine field of that order, which would split it.", "The remaining notes are on the crystal's structure and ground state.", "The gap in r²SCAN+U may be too narrow, but a U on Mo or W can also open a gap in a crystal that is really a metal.", "r²SCAN+U can choose the wrong magnetic order, or give one to a crystal that really has none.", "In r²SCAN+U, our DFT code puts Mo₂O₃, of which our lists have no measured sample, 0.2 eV per Mo below a mixture of Mo and MoO₂, while VASP, whose U acts on differently defined d orbitals, puts it 0.1 above. So the energy of a reaction in which trivalent Mo changes its valence is unsure by a few tenths of an eV per Mo, which can bear on the energy above the hull."], "caution": "Some of these results are doubtful; see the notes after them.", "structure": {"cell": {"a": 8.915, "c": 10.51}, "sites": [["Sc", "18f", 0.0403, 0.2658, 0.2083], ["Mo", "3a", 0, 0, 0], ["Mo", "3b", 0, 0, 0.5], ["O", "18f", 0.0213, 0.218, 0.4005], ["O", "18f", 0.0272, 0.1875, 0.8674]], "relaxed_in": "r²SCAN+U (U = 2.7 eV on Mo)", "starting_structure": "a calculated one from the Alexandria database"}, "values": {"sites": {"Sc": {"Vzz_1e21_V_per_m2": -3.06, "asymmetry": 0.96, "Vzz_axis": "at right angles to c", "isotope": "45Sc", "quadrupole_coupling_size_MHz": 16.3, "highest_NQR_line_MHz": 3.14}, "Mo1": {"Vzz_1e21_V_per_m2": -6.44, "asymmetry": 0.0, "isotope": "95Mo", "quadrupole_coupling_size_MHz": 3.42, "highest_NQR_line_MHz": 1.03}, "Mo2": {"Vzz_1e21_V_per_m2": 3.61, "asymmetry": 0.0, "isotope": "95Mo", "quadrupole_coupling_size_MHz": 1.92, "highest_NQR_line_MHz": 0.576}, "O1": {"Vzz_1e21_V_per_m2": 2.4, "asymmetry": 0.38, "isotope": "17O", "quadrupole_coupling_size_MHz": 1.48, "highest_NQR_line_MHz": 0.434}, "O2": {"Vzz_1e21_V_per_m2": 1.55, "asymmetry": 0.92, "isotope": "17O", "quadrupole_coupling_size_MHz": 0.961, "highest_NQR_line_MHz": 0.258}}}, "ground_state": {"method": "r²SCAN+U", "program": "our DFT code", "energy_above_hull_meV_per_atom": 18, "magnetic_order": "antiferromagnetic"}, "notes_on_the_results": {"notes": ["Where the asymmetry is near 1, Vzz's sign and axis say little."]}, "run_times": {"this_property": ["Our DFT code, r²SCAN+U single point with electric field gradients (40 atoms, 108 k-points, spin-polarised): 33 s on 16 vCPUs (AMD EPYC)."]}}